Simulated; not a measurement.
{"formula": "Ca4PdO6", "space_group": "R-3c", "property": "surface energy and band edges", "of": {"face": "(0 1 -1 2)", "terminations": ["half a plane of Ca, with O at 0.61 Å beneath it as cut", "half a plane of Ca, with O at 0.61 Å beneath it as cut"]}, "method": {"name": "r²SCAN on a slab, with HSE06 for the band edges that are marked so", "program": "dft", "known_error": "In our tests on ten faces, ionisation energies were on average 0.4 eV off in HSE06 and 0.8 in r²SCAN, and up to 1.1 and 1.7 too low (MgO), and seven faces' affinities 0.3 and 0.4 eV off on average, and up to 0.9 and 1.2; the surface energy is untested."}, "notes": ["The cut leaves half of one plane on each side, and a face that ends in a whole plane can have very different values.", "The cut breaks 29.7 Ca–O (2.32 to 2.69 Å) bonds per nm², for the two new faces together.", "The slab's two sides end in the same planes, but their atoms may lie differently, so its energy and stress are their means, and any pair of numbers has one for each.", "The slab is bare and stoichiometric. A learned potential (PET-OMat) chose its cut and starting positions, from which r²SCAN relaxed it, with its middle held. A reconstruction may have been missed.", "The remaining notes are on the crystal's structure and ground state.", "In our tests on compounds of Rh, Ir, Pd, Pt or Au with oxygen or a halogen, the gap in r²SCAN was typically 30 to 50% narrower than HSE06's, which may itself be too wide."], "caution": "Some of these results are doubtful; see the notes after them.", "values": {"mean_surface_energy_J_per_m2": 1.44, "ionisation_energy_eV": [3.52, 2.1], "electron_affinity_eV": [1.27, -0.14], "ionisation_energy_hse06_eV": [4.34, 2.86], "electron_affinity_hse06_eV": [0.74, -0.73], "mean_tensile_surface_stress_averaged_over_directions_N_per_m": 1.6, "outer_atoms_move_out_from_slab_middle_A": [{"Ca": -0.36}, {"Ca": 0.05}]}, "structure": {"cell": {"a": 9.28, "c": 11.182}, "sites": [["Ca", "6a", 0, 0, 0.25], ["Ca", "18e", 0.3662, 0, 0.25], ["Pd", "6b", 0, 0, 0], ["O", "36f", 0.0331, 0.1917, 0.3957]], "relaxed_in": "r²SCAN", "starting_structure": "a calculated one from the Materials Project", "slab": {"atoms": 110, "thickness_A": 22.9, "surface_cell": {"a": 6.53, "b": 9.28, "gamma": 90.0}}}, "ground_state": {"method": "r²SCAN", "program": "dft", "energy_above_hull_meV_per_atom": 0, "magnetic_order": "none"}, "notes_on_the_results": {"notes": ["The slab's lowest empty level lies 0.7 eV below the crystal's conduction band. It isn't counted as a state of the face, since it is bound by under 0.7 eV, if at all, and so probably spreads into the vacuum.", "Another cut of this face gives 1.48 J/m².", "Another cut of this face, which the learned potential puts about as low or lower, wasn't calculated to the end or failed a check."]}, "run_times": {"this_property": ["The learned potential PET-OMat, first guess at the structure, which DFT may not use (22 atoms): 6 s on 4 vCPUs (AMD EPYC).", "The learned potential PET-OMat, screening and relaxations of candidate slabs, 3 runs (at most 128 atoms): from 1.8 min (1 face) to 7.0 min (12 faces) on 16 vCPUs (AMD EPYC), summing to 12 min.", "r²SCAN relaxation in a fixed cell, 8 runs (cell with vacuum): from 26 s (66 atoms, 6 k-points, 5 steps) to 71 s (110 atoms, 6 k-points, 6 steps) on 16 vCPUs (AMD EPYC), summing to 5.9 min.", "r²SCAN single point, 16 runs: from 15 s (66 atoms, 4 k-points, cell with vacuum) to 5.3 min (110 atoms, 54 k-points, cell with vacuum) on 16 vCPUs (AMD EPYC), summing to 18 min.", "r²SCAN single point, 4 runs: from 12 s (22 atoms, 4×4×4 k-mesh) to 30 s (44 atoms, 4 k-points, cell with vacuum) on 4 vCPUs (AMD EPYC), summing to 81 s.", "r²SCAN single point with band energies, 4 runs (cell with vacuum): from 95 s to 3.0 min (both of those: 110 atoms, 12 k-points, bands at 17 k-points) on 16 vCPUs (AMD EPYC), summing to 9.0 min.", "r²SCAN single point with band energies (22 atoms, 32 k-points, bands at 1 k-point): 10 s on 4 vCPUs (AMD EPYC).", "HSE06 single point with band energies (22 atoms, 32 k-points, bands at 3 k-points): 28 s on 16 vCPUs (AMD EPYC).", "HSE06 single point, 4 runs (4 k-points, cell with vacuum): from 40 s (44 atoms) to 1.9 min (66 atoms) on 16 vCPUs (AMD EPYC), summing to 5.0 min.", "Together these used 13 vCPU-hours.", "These runs were for 5 cuts of its faces together."]}}